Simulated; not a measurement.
{"formula": "MgAg8Sn2", "space_group": "Immm", "property": "Mössbauer parameters", "of": {"nucleus": "119Sn"}, "method": {"name": "r²SCAN", "program": "dft", "known_error": "In our tests its isomer shifts missed 27 measured ones by 0.12 mm/s on average, and its splittings were typically a quarter off, and too large for tin(II)."}, "notes": ["The parameters are for atoms at rest. Velocities are for the γ ray of 23.87 keV. The splitting has the sign of eQVzz, for the excited level's tabulated quadrupole moment Q of −132 mb (Stone, IAEA, INDC(NDS)-0833, 2021).", "The isomer shift is against CaSnO₃ or SnO₂, from the density at the nucleus by a straight line that is fitted to the measured shifts of 27 sites. How well it ranks similar crystals hasn't been tested.", "Spin–orbit coupling is left out, which can move the gradients at and beside Sn. In our tests it moved some heavy elements' by next to nothing, and Bi's in Bi₂Se₃ by over half.", "The remaining notes are on the crystal's structure and ground state.", "r²SCAN puts grey tin, the reference for Sn, about 0.1 eV per atom too far below white tin, the metal (against the real difference in Mehl et al., arXiv:2010.07168). So a metal's formation energy can be about 0.1 eV too high for each Sn atom, as our fit to measured intermetallics also finds, with a wide scatter. That changes its energy above the hull only where elemental Sn is a competing phase."], "structure": {"cell": {"a": 4.164, "b": 8.62, "c": 11.845}, "sites": [["Mg", "2a", 0, 0, 0], ["Ag", "4h", 0, 0.2626, 0.5], ["Ag", "4j", 0.5, 0, 0.1706], ["Ag", "8l", 0, 0.2502, 0.1633], ["Sn", "4i", 0, 0, 0.3488]], "relaxed_in": "r²SCAN", "starting_structure": "a calculated one from the Alexandria database"}, "values": {"sites": {"Sn": {"isomer_shift_mm_per_s": 2.29, "quadrupole_splitting_mm_per_s": 0.47, "Vzz_1e21_V_per_m2": -5.63, "asymmetry": 0.31, "Vzz_axis": "along b"}}}, "ground_state": {"method": "r²SCAN", "program": "dft", "energy_above_hull_meV_per_atom": 58, "magnetic_order": "none"}, "notes_on_the_results": {"notes": ["By Löwdin's projections, Sn's valence shell holds 1.71 s and 3.09 p electrons, of which the p orbital along the axis of Vzz holds 1.11 electrons, and the two across it 0.99 each on average. These counts move charge from anions to cations, so they compare only between sites with like neighbours, and to about 0.03 electron. In our tests an imbalance of under 0.2 electron followed the gradient poorly. In a few test crystals an s electron was worth about +3.6 mm/s of shift, and a p electron −0.4.", "The remaining notes are on the crystal's structure and ground state.", "Another structure of this formula, one from Alexandria in space group C2/m, lies 16 meV per atom below the crystal."]}, "run_times": {"this_property": ["r²SCAN single point with electric field gradients (11 atoms, 864 k-points): 20 s on 16 vCPUs (Intel Xeon).", "r²SCAN single point with electric field gradients (11 atoms, 432 k-points): 29 s on 4 vCPUs (Intel Xeon).", "r²SCAN single point (11 atoms, 432 k-points): 58 s on 4 vCPUs (Intel Xeon).", "Together these used 11 vCPU-minutes."]}}